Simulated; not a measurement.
{"formula": "Th2OsZn", "space_group": "P2_1/m", "property": "relaxed structure and formation energy", "method": {"name": "r²SCAN", "program": "our DFT code", "known_error": "On alloys and other crystals with few anions or none in our tests, it missed measured formation enthalpies by 0.05 eV per atom and volumes by 1.5% on average. Its competing phases and elements may have used any of our builds. Put on one zero, their energies agreed within 0.13 meV per atom in nine of ten, but about one magnetic run in fifty ended in another state."}, "notes": ["A learned potential took the relaxation's first steps, and DFT finished it. No distortion of lower symmetry was looked for, except any that an order of spins or orbitals brings, so the crystal may be unstable against one.", "The values with spin–orbit coupling rest on a further run, with no atom moved. All the others leave it out. In our tests on ThN and ThTe, the coupling raised the formation energy by 0.01 eV per atom in our DFT code, but by 0.06 and 0.03 in VASP.", "The hull is built from a list of measured and predicted phases of these elements, in the same method. Most of those were relaxed by a learned potential and then loosely by DFT, which in a few left the potential's cell as it was.", "In our tests the cohesive energies of 22 transition metals missed by 0.4 eV per atom on average, and a compound carries its elements' errors in proportion.", "In our tests the cohesive energies of Th to Cm missed by up to 1 eV per atom.", "The states at the Fermi level are averaged over about 0.1 eV.", "A label such as Th1 counts that element's sites, in the structure's order.", "The formation energy is relative to fcc Th, hcp Os and hcp Zn.", "Our list of phases has no other structure of this formula, so none was compared.", "Thorium has no stable isotope, so this crystal is radioactive."], "structure": {"cell": {"a": 6.067, "b": 4.276, "c": 8.058, "beta": 110.7}, "sites": [["Th", "2e", 0.2229, 0.25, 0.4486], ["Th", "2e", 0.2251, 0.25, 0.9171], ["Os", "2e", 0.6831, 0.25, 0.2861], ["Zn", "2e", 0.6505, 0.25, 0.7884]], "relaxed_in": "r²SCAN", "before_relaxation": {"source": "a calculated one from the Open Quantum Materials Database", "space_group": "P2_1/m", "cell": {"a": 6.036, "b": 4.36, "c": 7.945, "beta": 111.07}, "sites": [["Th", "2e", 0.2165, 0.25, 0.4427], ["Th", "2e", 0.2269, 0.25, 0.9178], ["Os", "2e", 0.6736, 0.25, 0.2876], ["Zn", "2e", 0.6559, 0.25, 0.7883]]}}, "values": {"formation_energy_eV_per_atom": -0.343, "energy_above_hull_meV_per_atom": 36, "cohesive_energy_eV_per_atom": 5.71, "band_gap_eV": 0.0, "states_at_fermi_level_per_eV_per_atom": 0.67, "unenhanced_sommerfeld_coefficient_mJ_per_K2_per_mol_of_atoms": 1.58, "density_g_per_cm3": 12.22, "volume_Å3_per_atom": 24.45, "magnetic_order": "none", "formation_energy_with_spin_orbit_eV_per_atom": -0.356, "band_gap_with_spin_orbit_eV": 0.0, "states_at_fermi_level_with_spin_orbit_per_eV_per_atom": 0.69, "dimensions_of_bonding": 3, "is_polar": false, "nearest_neighbours_Å": {"Os–Zn": 2.86, "Th–Os": 2.86}, "neighbours": {"Th1": "4 Os (2 at 2.93, 1 at 3.07 and 1 at 3.48 Å), 3 Zn (1 at 3.03 and 2 at 3.14 Å) and 7 Th at 3.76 to 3.87 Å", "Th2": "3 Os (2 at 2.86 and 1 at 3.27 Å), 4 Zn (2 at 3.08, 1 at 3.10 and 1 at 3.27 Å) and 5 Th (1 at 3.77, 2 at 3.79 and 2 at 3.87 Å)", "Os": "2 Zn at 2.86 Å and 7 Th at 2.86 to 3.48 Å", "Zn": "2 Os at 2.86 Å and 7 Th at 3.03 to 3.27 Å"}, "lowest_mixture_of_other_formulas": [{"formula": "Th2OsZn2", "space_group": "R-3m", "share_of_atoms": 0.625, "formation_energy_eV_per_atom": -0.392, "structure_is_by_analogy": true}, {"formula": "Th7Os3", "space_group": "P6_3mc", "share_of_atoms": 0.208, "formation_energy_eV_per_atom": -0.349, "structure_is_from": "the Materials Project"}, {"formula": "Th5Os3", "space_group": "P-1", "share_of_atoms": 0.167, "formation_energy_eV_per_atom": -0.37, "structure_is_by_analogy": true}], "energy_above_that_mixture_meV_per_atom": 36}, "notes_on_the_results": {"notes": ["The relaxed crystal is itself among the listed phases, one from OQMD.", "No lower state came from starting with parallel or opposed spins."]}, "run_times": {"relaxation_and_ground_state": ["The learned potential PET-MAD, first guess at the structure, which DFT may not use (8 atoms): 18 s on 4 vCPUs (AMD EPYC).", "Our DFT code, r²SCAN single point, 9 runs (8 atoms): from 14 s (168 k-points, light settings) to 48 s (168 k-points, spin-polarised, light settings) on 4 vCPUs (Intel Xeon), summing to 4.7 min.", "Our DFT code, r²SCAN single point, 3 runs: from 6 s (8 atoms, 480 k-points) to 25 s (16 atoms, 100 k-points, spin-polarised, light settings) on 16 vCPUs, summing to 53 s.", "Our DFT code, r²SCAN relaxation (8 atoms, 200 k-points, 6 steps): 21 s on 16 vCPUs (Intel Xeon).", "Our DFT code, r²SCAN single point with band energies (8 atoms, 240 k-points, bands at 324 k-points): 7 s on 16 vCPUs (AMD EPYC).", "Our DFT code, r²SCAN single point with density of states (8 atoms, 96 k-points, 768-point k-mesh for the density of states): 10 s on 16 vCPUs (Intel Xeon).", "Our DFT code, r²SCAN+SOC single point with density of states (8 atoms, 96 k-points, 768-point k-mesh for the density of states): 50 s on 16 vCPUs (Intel Xeon).", "Together these used 58 vCPU-minutes."]}}